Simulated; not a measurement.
{"formula": "RuRhIn2", "space_group": "P4/mmm", "property": "orbital make-up of the electronic states", "method": {"name": "r²SCAN, with Löwdin's projections of the states", "program": "our DFT code", "known_error": "In our tests on 61 crystals, our DFT code and VASP agreed within 0.05 eV on a centre and 1 point on a share nine times in ten, but another choice of orbitals often changes a share by 10 to 60% of itself, and typically moves a centre by 0.1 eV, or by 0.3 for an early metal's d and 0.7 for a metal's p."}, "notes": ["Our DFT code projects the states on free atoms' orbitals, made orthogonal by Löwdin's method, and our own script averages over energy, so counts and shares are approximate.", "A shell's centre is the mean energy of the middle 80% of its filled states, over all its element's atoms, and its marks are the means around their 10% and 90% points. Its count includes its share of the bonds, so a formally empty shell has one too.", "Energies are from the Fermi level, and states are counted down to −12 eV, or −17 for In 5s and In 5p. A shell may have gaps between its marks, so its centre is a mean and needn't be a level. Weight in a distant band can pull a mark far out, and the centre too.", "Densities of states are of both spins, and are converged to about 5%, except beside narrow peaks and in dips. Those at the Fermi level are averaged over about 0.1 eV, so beside a steep edge they take in its tail.", "The rest of the states lies in shells that aren't named, such as most elements' outer s, or in no orbital, as between the atoms. Most metals' empty p shells aren't projected on, so their neighbours' counts and shares take in part of that weight.", "These states are calculated without spin–orbit coupling, which would split In 5p."], "values": {"filled_shells": {"Ru 4d": {"electrons_per_atom": 7.6, "centre_eV": -1.64, "lower_mark_eV": -4.0, "upper_mark_eV": -0.4}, "Rh 4d": {"electrons_per_atom": 8.5, "centre_eV": -2.17, "lower_mark_eV": -4.1, "upper_mark_eV": -0.8}, "In 5s": {"electrons_per_atom": 0.9, "centre_eV": -6.54, "lower_mark_eV": -8.8, "upper_mark_eV": -4.0}, "In 5p": {"electrons_per_atom": 2.0, "centre_eV": -3.74, "lower_mark_eV": -7.4, "upper_mark_eV": -1.2}}, "states_at_the_fermi_level_per_eV_per_atom": 0.38, "mean_states_per_eV_per_atom_in_ranges_from_the_fermi_level": {"−1.5 to 0 eV": 1.22, "−0.3 to 0 eV": 0.54, "0 to 0.3 eV": 0.31, "0 to 1.5 eV": 0.37}, "shares_at_the_fermi_level_percent": {"Ru 4d": 46, "Rh 4d": 35, "In 5p": 14, "In 5s": 1, "the rest": 5}, "states_at_the_fermi_level_per_eV_per_atom_of_its_element": {"Ru 4d": 0.69, "Rh 4d": 0.53, "In 5s": 0.007, "In 5p": 0.1}}, "structure": {"cell": {"a": 4.508, "c": 3.227}, "sites": [["Ru", "1a", 0, 0, 0], ["Rh", "1c", 0.5, 0.5, 0], ["In", "2e", 0, 0.5, 0.5]], "relaxed_in": "r²SCAN", "starting_structure": "a calculated one from the Alexandria database"}, "ground_state": {"method": "r²SCAN", "program": "our DFT code", "energy_above_hull_meV_per_atom": 56, "magnetic_order": "none"}, "notes_on_the_results": {"notes": ["Within 1.5 eV of the Fermi level the density of states, per eV and atom and averaged over about 0.1 eV, is highest (1.67) at −0.95 eV. It stays above half of that from −2.18 to −0.33 eV, which reaches beyond those 1.5 eV. Within 1.5 eV of the Fermi level it is lowest (0.18) at +0.65 eV."]}, "run_times": {"this_property": ["Our DFT code, r²SCAN single point with density of states (4 atoms, 704 k-points, 4,500-point k-mesh for the density of states): 50 s on 4 vCPUs (Intel Xeon)."]}}